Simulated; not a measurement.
{"formula": "Sr2AgIrO6", "space_group": "P-1", "property": "surface energy and band edges", "of": {"face": "(0 0 1)", "terminations": ["half a plane of SrO, with SrO at 0.16 Å beneath it as cut", "half a plane of SrO, with O at 1.47 Å beneath it as cut"]}, "method": {"name": "r²SCAN on a slab", "program": "dft"}, "notes": ["The cut leaves half of one plane on each side, and a face that ends in a whole plane can have very different values.", "The cut breaks 15.6 Sr–O (2.45 to 2.86 Å), 4.2 Ag–O (2.15 Å) and 1.4 Ir–O (1.93 Å) bonds per nm², for the two new faces together.", "The slab's two sides differ, so its energy and stress are their means, and any pair of numbers is in the order of the terminations.", "The slab is bare and stoichiometric. A learned potential (PET-OMat) chose its cut and starting positions, from which r²SCAN relaxed it, with its middle held.", "The values leave out spin–orbit coupling.", "The remaining notes are on the crystal's structure and ground state.", "The magnetic orders were compared without spin–orbit coupling, which is strong on Ir, and can change which is lowest.", "r²SCAN can choose the wrong magnetic order, or give one to a crystal that really has none."], "caution": "Some of these results are doubtful; see the notes after them.", "structure": {"cell": {"a": 5.815, "b": 6.119, "c": 7.799, "alpha": 86.46, "beta": 87.59, "gamma": 82.81}, "sites": [["Ag", "2i", 0.2419, 0.2532, 0.2514], ["Sr", "2i", 0.2573, 0.7398, 0.4898], ["Sr", "2i", 0.2634, 0.7755, 0.0044], ["Ir", "2i", 0.2397, 0.2516, 0.7514], ["O", "2i", 0.0615, 0.5789, 0.2557], ["O", "2i", 0.0896, 0.0024, 0.6998], ["O", "2i", 0.1742, 0.187, 0.9926], ["O", "2i", 0.3077, 0.3206, 0.5107], ["O", "2i", 0.3982, 0.4931, 0.7992], ["O", "2i", 0.4655, 0.94, 0.2383]], "relaxed_in": "r²SCAN", "starting_structure": "a calculated one from the Alexandria database", "slab": {"atoms": 120, "thickness_A": 23.3, "surface_cell": {"a": 5.82, "b": 12.24, "gamma": 97.2}}}, "values": {"mean_surface_energy_J_per_m2": null, "ionisation_energy_eV": null, "electron_affinity_eV": null}, "ground_state": {"method": "r²SCAN", "program": "dft", "energy_above_hull_meV_per_atom": 28, "magnetic_order": "antiferromagnetic", "kind_of_order_is_decided_in_this_method": false}, "notes_on_the_results": {"notes": ["More than 3.5 Å below the face, neighbouring atoms move 0.7 Å against each other as the slab relaxes, so it may no longer be a piece of this crystal. So its figures are unreliable, and none is given as a value.", "The remaining notes are on the crystal's structure and ground state.", "The crystal's relaxation began in space group R3 with 10 atoms in the primitive cell, and didn't keep that symmetry.", "The magnetic order is undecided, since the states that were compared may fill their orbitals differently.", "Against the structure on which the magnetic orders were first compared, the lowest one's relaxation strains the crystal by up to 9.5% and shifts atoms by up to 0.47 Å.", "Without a U, the gap in r²SCAN of a compound with moments on an open d shell can be several times too narrow."], "on_the_method": {"known_error": "None applies, since it gives no value."}}, "run_times": {"this_property": ["The learned potential PET-OMat, first guess at the structure, which DFT may not use (40 atoms): 10 s on 4 vCPUs (AMD EPYC).", "The learned potential PET-OMat, screening and relaxations of candidate slabs, 4 runs: from 2.8 min (at most 96 atoms, 1 face) to 15 min (at most 200 atoms, 11 faces) on 16 vCPUs, summing to 28 min.", "r²SCAN relaxation in a fixed cell, 9 runs (spin-polarised, cell with vacuum): from 46 s (40 atoms, 12 k-points, 8 steps) to 16 min (120 atoms, 21 k-points, 11 steps) on 16 vCPUs, summing to 59 min.", "r²SCAN single point, 16 runs (spin-polarised): from 21 s (40 atoms, 9 k-points, cell with vacuum) to 14 min (120 atoms, 15 k-points, cell with vacuum) on 16 vCPUs, summing to 61 min.", "r²SCAN single point, 2 runs (120 atoms, 50 k-points, spin-polarised, cell with vacuum): 7.6 to 17 min each on 32 vCPUs.", "r²SCAN single point with band energies, 5 runs (spin-polarised): from 26 s (40 atoms, 18 k-points, bands at 1 k-point) to 17 min (120 atoms, 12 k-points, bands at 17 k-points, cell with vacuum) on 16 vCPUs (Intel Xeon), summing to 40 min.", "r²SCAN single point with band energies (120 atoms, 50 k-points, bands at 22 k-points, spin-polarised, cell with vacuum): 11 min on 32 vCPUs (AMD EPYC).", "HSE06 single point with band energies (40 atoms, 18 k-points, bands at 5 k-points, spin-polarised): 1.7 min on 32 vCPUs (Intel Xeon).", "HSE06 single point, 3 runs (spin-polarised, cell with vacuum): from 2.3 min (40 atoms, 9 k-points) to 34 min (80 atoms, 6 k-points) on 16 vCPUs, summing to 48 min.", "Together these used 83 vCPU-hours.", "These runs were for 4 cuts of its faces together."]}}